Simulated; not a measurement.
{"formula": "C20H15NO3", "space_group": "P-1", "property": "relaxed structure and formation energy", "method": {"name": "r²SCAN+rVV10", "program": "dft", "known_error": "On molecular and organic crystals with hydrogen in our tests, none with a Hubbard U, it put 14 formation energies 0.1 eV per atom below their measured enthalpies, and made volumes 5% too small, on average. Its competing phases and elements may have used any of our builds. Put on one zero, their energies agreed within 0.13 meV per atom in nine of ten, but about one magnetic run in fifty ended in another state."}, "notes": ["The hull is built from a list of measured and predicted phases of these elements, in the same method. Most of those were relaxed by a learned potential and then loosely by DFT, which in a few left the potential's cell as it was.", "The formation energy leaves out zero-point energy, which matters with so much hydrogen.", "The cohesive energy is relative to free atoms, and not to free molecules.", "An organic compound can lie far above the hull and still keep, since its bonds change only over high barriers.", "The groups are judged by their atoms' distances, and leave out bonds to metals.", "A label such as C1 counts that element's sites, in the structure's order.", "The formation energy is relative to graphite, H₂ molecules, O₂ molecules and N₂ molecules.", "Our list of phases has no other structure of this formula, so none was compared.", "In a crystal of molecules, the gap in r²SCAN+rVV10 was typically 35 to 45% narrower than by G₀W₀ in our tests."], "structure": {"cell": {"a": 6.837, "b": 9.074, "c": 12.739, "alpha": 73.58, "beta": 76.69, "gamma": 78.61}, "sites": [["C", "2i", 0.0408, 0.1793, 0.3244], ["C", "2i", 0.0373, 0.7443, 0.501], ["C", "2i", 0.0858, 0.8165, 0.5732], ["C", "2i", 0.1402, 0.3228, 0.4674], ["C", "2i", 0.1869, 0.4764, 0.8339], ["C", "2i", 0.2196, 0.2461, 0.2935], ["C", "2i", 0.1903, 0.4152, 0.7426], ["C", "2i", 0.2015, 0.381, 0.9371], ["C", "2i", 0.2075, 0.2585, 0.7566], ["C", "2i", 0.2207, 0.2179, 0.9545], ["C", "2i", 0.2232, 0.1556, 0.8623], ["C", "2i", 0.2441, -0.005, 0.8804], ["C", "2i", 0.2582, 0.9715, 0.0732], ["C", "2i", 0.2683, 0.3175, 0.3665], ["C", "2i", 0.2611, 0.8995, 0.9857], ["C", "2i", 0.2804, 0.8755, 0.1802], ["C", "2i", 0.2702, 0.893, 0.5429], ["C", "2i", 0.2847, 0.7352, 0.0091], ["C", "2i", 0.3009, 0.7177, 0.1992], ["C", "2i", 0.3034, 0.6462, 0.1134], ["H", "2i", 0.0002, 0.1223, 0.27], ["H", "2i", 0.1352, 0.743, 0.4214], ["H", "2i", 0.1798, 0.3799, 0.5221], ["H", "2i", 0.1713, 0.6012, 0.8208], ["H", "2i", 0.1761, 0.4947, 0.6624], ["H", "2i", 0.1987, 0.4271, 1.0073], ["H", "2i", 0.2087, 0.2087, 0.6884], ["H", "2i", 0.251, 0.9445, 0.8116], ["H", "2i", 0.2837, 0.929, 0.2458], ["H", "2i", 0.2919, 0.6827, 0.9415], ["H", "2i", 0.3194, 0.6451, 0.2809], ["H", "2i", 0.2956, 0.1973, 0.1472], ["H", "2i", 0.3235, 0.5206, 0.131], ["H", "2i", 0.4086, 0.3675, 0.3421], ["H", "2i", 0.4989, 0.9473, 0.4286], ["O", "2i", 0.3148, 0.9576, 0.6057], ["O", "2i", 0.3486, 0.2448, 0.1972], ["O", "2i", 0.3816, 0.8865, 0.4448], ["N", "2i", 0.2385, 0.1264, 0.0561]], "relaxed_in": "r²SCAN+rVV10", "before_relaxation": {"source": "a measured one from the Crystallography Open Database", "space_group": "P-1", "cell": {"a": 7.091, "b": 9.287, "c": 12.972, "alpha": 72.94, "beta": 75.91, "gamma": 80.61}, "sites": [["C", "2i", 0.0367, 0.184, 0.3229], ["C", "2i", 0.0395, 0.7475, 0.5055], ["C", "2i", 0.0878, 0.8166, 0.576], ["C", "2i", 0.1309, 0.3207, 0.463], ["C", "2i", 0.2074, 0.4716, 0.8319], ["C", "2i", 0.2092, 0.2523, 0.2925], ["C", "2i", 0.2134, 0.4137, 0.7425], ["C", "2i", 0.2147, 0.3793, 0.9338], ["C", "2i", 0.2259, 0.2626, 0.7568], ["C", "2i", 0.2293, 0.2192, 0.9522], ["C", "2i", 0.234, 0.1601, 0.8616], ["C", "2i", 0.2479, 0.0037, 0.8806], ["C", "2i", 0.254, 0.9779, 0.0705], ["C", "2i", 0.2561, 0.3207, 0.3631], ["C", "2i", 0.2581, 0.9094, 0.9846], ["C", "2i", 0.2685, 0.883, 0.1765], ["C", "2i", 0.2694, 0.8936, 0.5448], ["C", "2i", 0.2743, 0.749, 0.0088], ["C", "2i", 0.2822, 0.7308, 0.1957], ["C", "2i", 0.2858, 0.6625, 0.1114], ["H", "2i", 0.0042, 0.1384, 0.2755], ["H", "2i", 0.1218, 0.7474, 0.4377], ["H", "2i", 0.1627, 0.3677, 0.5098], ["H", "2i", 0.1983, 0.5759, 0.821], ["H", "2i", 0.2087, 0.4794, 0.6733], ["H", "2i", 0.2102, 0.4204, 0.9917], ["H", "2i", 0.2292, 0.2252, 0.6972], ["H", "2i", 0.2505, 0.962, 0.8232], ["H", "2i", 0.2685, 0.9255, 0.2331], ["H", "2i", 0.2769, 0.7031, 0.9536], ["H", "2i", 0.2895, 0.6699, 0.266], ["H", "2i", 0.2949, 0.2153, 0.1592], ["H", "2i", 0.2961, 0.5576, 0.1264], ["H", "2i", 0.3716, 0.3665, 0.3435], ["H", "2i", 0.4716, 0.9391, 0.4382], ["O", "2i", 0.3133, 0.9536, 0.6092], ["O", "2i", 0.3378, 0.2557, 0.1959], ["O", "2i", 0.3749, 0.8949, 0.4484], ["N", "2i", 0.2394, 0.1301, 0.0534]]}}, "values": {"formation_energy_eV_per_atom": -0.16, "energy_above_hull_meV_per_atom": 175, "cohesive_energy_eV_per_atom": 5.35, "band_gap_eV": 2.14, "gap_is_direct": false, "least_direct_gap_eV": 2.2, "density_g_per_cm3": 1.44, "volume_Å3_per_atom": 9.36, "magnetic_order": "none", "covalent_groups_of_non_metals_per_formula_unit": {"C7H6O3": 1, "C13H9N": 1}, "dimensions_of_bonding": 0, "is_polar": false, "nearest_neighbours_Å": {"H–O": 1.01, "C–H": 1.08, "C–O": 1.23, "C–N": 1.34, "C–C": 1.37}, "neighbours": {"C1, C2, C4, C5, C7, C8, C9, C12, C14, C16, C18, C19 and C20": "1 H at 1.08 to 1.09 Å and 2 C at 1.37 to 1.42 Å (C–C–C 119 to 121°)", "C3, C11 and C15": "3 C at 1.39 to 1.48 Å", "C6": "1 O at 1.34 Å and 2 C at 1.40 Å", "C10 and C13": "1 N at 1.34 Å and 2 C at 1.42 to 1.44 Å", "C17": "2 O at 1.23 and 1.32 Å (123° apart) and 1 C at 1.48 Å", "H1, H2, H3, H4, H5, H6, H7, H8, H9, H10, H11, H13 and H14": "1 C at 1.08 to 1.09 Å", "H12": "1 O at 1.02 Å, facing 1 N at 1.63 Å (O–H···N 173°)", "H15": "1 O at 1.01 Å, facing 1 O at 1.59 Å (O–H···O 176°)", "O1": "1 C at 1.23 Å", "O2 and O3": "1 H at 1.01 to 1.02 Å and 1 C at 1.32 to 1.34 Å", "N": "2 C at 1.34 Å (120° apart)"}, "lowest_mixture_of_other_formulas": [{"formula": "C", "share_of_atoms": 0.474}, {"formula": "CH4", "space_group": "I-43m", "share_of_atoms": 0.192, "formation_energy_eV_per_atom": -0.258, "structure_is_from": "the Materials Project"}, {"formula": "NH3·H2O", "space_group": "Pbca", "share_of_atoms": 0.179, "formation_energy_eV_per_atom": -0.675}, {"formula": "H2O", "space_group": "R-3", "share_of_atoms": 0.154, "formation_energy_eV_per_atom": -1.067, "structure_is_from": "the Materials Project"}], "energy_above_that_mixture_meV_per_atom": 175}, "measured": ["Measured at an unlisted temperature: a = 7.091 Å, b = 9.287 Å, c = 12.972 Å, α = 72.94°, β = 75.91° and γ = 80.61° (Lemmerer et al., Crystal Growth & Design, 2013; COD 4508135). The relaxed volume is 7.3% smaller. In the measured cell, the relaxed fractional coordinates put every atom but H within 0.18 Å of its measured place, and every H within 0.37 Å. A measured place of H is often rough, above all where it was found with X-rays, which hardly see H and put it too near the atom that it is bonded to."], "notes_on_the_results": {"notes": ["DFT reaches this structure both by itself and after a learned potential has taken the relaxation's first steps. No distortion of lower symmetry was looked for, except any that an order of spins or orbitals brings, so the crystal may be unstable against one.", "Its volume ends 7% smaller than in the measured structure from which it began. The calculation leaves out thermal and zero-point expansion.", "The strongest bonds, judged by their lengths, form separate C₁₃H₉N and C₇H₆O₃ groups, and the shortest contact between those is H–O at 1.59 Å. That joins two of one kind of part, and not parts of different kinds. Between atoms other than H it is O–O at 2.60 Å.", "No moments survive from a start with parallel spins.", "The band gap is indirect, from the zone-boundary point k = (0, 0.5, 0) to the zone-boundary point k = (0.5, 0.5, 0.5). The least direct gap lies at a point near k = (−0.29, 0.36, 0.16). Here k is in the reciprocal axes of the conventional cell."]}, "run_times": {"relaxation_and_ground_state": ["The learned potential PET-MAD, first guess at the structure, which DFT may not use (78 atoms): 1.7 min on 4 vCPUs (AMD EPYC).", "r²SCAN+rVV10 single point, 2 runs (78 atoms, spin-polarised): 13 s (12 k-points) and 15 s (18 k-points) on 16 vCPUs (AMD EPYC).", "r²SCAN+rVV10 relaxation, 5 runs (78 atoms): from 12 s (18 k-points, 2 steps) to 48 s (12 k-points, 13 steps) on 16 vCPUs, summing to 2.4 min.", "r²SCAN+rVV10 single point with band energies, 3 runs (78 atoms, 18 k-points): from 26 s (bands at 15 k-points) to 60 s (bands at 68 k-points) on 16 vCPUs, summing to 1.9 min.", "Together these used 83 vCPU-minutes."]}}